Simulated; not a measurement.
{"formula": "Ti3OsSe8", "space_group": "C2/m", "property": "altermagnetism and spin splitting", "method": {"name": "r²SCAN+rVV10", "program": "dft", "known_error": "Its classing of a given order agreed with a second analysis for all 137 antiferromagnets in our tests, so it is as sure as the calculated order and structure."}, "notes": ["The values leave out spin–orbit coupling.", "The remaining notes are on the crystal's structure and ground state.", "r²SCAN+rVV10 can give a metal moments that are too large, or that the real one lacks, and can choose the wrong order."], "caution": "The crystal's structure or ground state is in some doubt; see the notes after the results.", "structure": {"cell": {"a": 12.014, "b": 6.928, "c": 8.613, "beta": 134.24}, "sites": [["Ti", "2a", 0, 0, 0], ["Ti", "4e", 0.25, 0.25, 0], ["Os", "2b", 0, 0.5, 0], ["Se", "4i", 0.0404, 0, 0.7477], ["Se", "4i", 0.4614, 0, 0.2532], ["Se", "8j", 0.209, 0.2521, 0.2525]], "relaxed_in": "r²SCAN+rVV10", "starting_structure": "a calculated one, made by putting other elements into a structure from the Materials Project or the Crystallography Open Database and relaxing it with the learned potential PET-OMat"}, "values": {"is_altermagnet": false, "largest_spin_moment_within_a_sphere_μB": 0.74}, "ground_state": {"method": "r²SCAN+rVV10", "program": "dft", "energy_above_hull_meV_per_atom": 81, "magnetic_order": "antiferromagnetic"}, "notes_on_the_results": {"notes": ["In the calculated order, spins are parallel out to 6.93 Å, and opposed in all of the Os–Os pairs at 7.08 Å and in all at 8.61 Å. The real crystal's pattern can be another.", "It isn't an altermagnet, since a translation takes one spin's atoms to the other's, which makes the two spins' bands the same at every k-point. None of the orders that were searched is one.", "The remaining notes are on the crystal's structure and ground state.", "The ground state leaves out spin–orbit coupling, which is strong on Os, and can change or remove the moments, and with them the order and any gap.", "A further run with spin–orbit coupling ended with markedly other moments than the ground state's, which may or may not be the coupling's doing."]}}